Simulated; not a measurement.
{"formula": "Sn2TeSe6", "space_group": "C2/m", "property": "point defect", "of": {"defect": "Se on Sn's site"}, "method": {"name": "HSE06 supercell at one k-point, with the atoms held where r²SCAN+rVV10 left them after a search in PBEsol, and corrected for its size", "program": "VASP 6.6.1, with our DFT code for the band gap and the permittivities, and pydefect 0.10.1 for the correction"}, "notes": ["Charges from +2 to 0 were calculated, in a supercell of 54 atoms whose images lie 11.6 Å apart. There, at one mean-value k-point, away from Γ, VASP relaxed ten defect structures with PBEsol, and then, with r²SCAN+rVV10, the best at each charge that the defect held. A relaxation stops, often at its first step in the second functional, once it is predicted to gain under 4 meV more in the first or 8 meV in the second, and that gain is counted. One that runs out of steps may have up to 50 meV left. The size correction (after Kumagai and Oba) uses a static permittivity of 9 to 66 by axis.", "VASP then ran HSE06 on one of the defect's structures and on the perfect cell, with the atoms held. Those are the states that were stable in r²SCAN or might become so, and the hybrid hasn't tested any other charge. The valence-band top is the perfect cell's highest level, moved by r²SCAN's step from its k-point to the true top, and the gap of 0.6 eV is HSE06's by our DFT code. These values leave out spin–orbit coupling, which hardly changes the ground state's gap.", "Only the nearest neighbours are listed, so longer bonds may be left out."], "caution": "Some of these results are doubtful; see the notes after them.", "structure": {"cell": {"a": 16.674, "b": 3.864, "c": 7.734, "beta": 103.06}, "sites": [["Sn", "4i", 0.3327, 0, 0.6649], ["Te", "2a", 0, 0, 0], ["Se", "4i", 0.1725, 0, 0.0898], ["Se", "4i", 0.166, 0, 0.5824], ["Se", "4i", 0.5002, 0, 0.7376]], "relaxed_in": "r²SCAN+rVV10", "starting_structure": "a calculated one from the Alexandria database"}, "values": {"host_band_gap_eV": 0.59, "stable_charges": [0], "further_charges_may_be_stable": true, "transition_levels": []}, "ground_state": {"method": "r²SCAN+rVV10", "program": "our DFT code", "energy_above_hull_meV_per_atom": 8, "magnetic_order": "none"}, "notes_on_the_results": {"notes": ["The defect is neutral at every Fermi level, with no level found in the gap. No positive state was found to be stable in the gap. No negative state was found to be stable in the gap.", "Counting from the valence-band top, the study from r²SCAN+rVV10's energies, in the same gap, has no level in the gap.", "At a charge of 0, it has 6 Se at 2.64 to 2.71 Å, where Sn had 6 Se at 2.72 Å.", "No run was made at a negative charge, since the search stops where PBEsol shows no level of the defect's own for more electrons, so such a state isn't ruled out.", "The remaining notes are on the crystal's structure and ground state.", "In r²SCAN+rVV10, a gap as narrow as this crystal's is often half the real one, or less."], "on_the_method": {"known_error": "This sort of defect wasn't checked systematically, but donors' levels deeper than 0.1 eV were 0.3 eV from measured ones on average, and anion vacancies' 0.5 eV."}}, "run_times": {"this_property": ["Our DFT code, r²SCAN single point, 2 runs (9 atoms): 8 s (36 k-points) and 15 s (160 k-points) on 4 vCPUs (AMD EPYC).", "Our DFT code, r²SCAN single point with band energies (9 atoms, 96 k-points, bands at 170 k-points): 19 s on 16 vCPUs (AMD EPYC).", "Our DFT code, r²SCAN single point with band energies (9 atoms, 96 k-points, bands at 53 k-points): 19 s on 4 vCPUs (AMD EPYC).", "Our DFT code, HSE06 single point with band energies (9 atoms, 80 k-points, bands at 6 k-points): 4.0 min on 16 vCPUs (Intel Xeon).", "Our DFT code, r²SCAN single point with band energies (9 atoms, 96 k-points, bands at 4 k-points): 20 s on 4 vCPUs (Intel Xeon).", "Our DFT code, r²SCAN DFPT Γ-point phonons, permittivity and Born charges with their ground state (9 atoms, 96 k-points, 288-point k-mesh for the density and further k-points of its own for the field's response): 4.3 min on 16 vCPUs (Intel Xeon).", "pydefect, finite-size charge corrections, 5 runs: 2 s each on 4 vCPUs (AMD EPYC), summing to 10 s.", "Its runs, timed or not, include those on the perfect crystal, and the semilocal search for the defect's structures."]}}